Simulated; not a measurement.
{"formula": "GeSb2Te4", "space_group": "R3m", "property": "point defect", "of": {"defect": "Sn on Sb's site", "site": ["Sb", "3a", 0, 0, 0.4816]}, "method": {"name": "r²SCAN+rVV10 supercell at one k-point, searched from several starting structures in PBEsol, corrected for its size, and set against HSE06's band edges", "program": "VASP 6.6.1, with our DFT code for the band edges and the permittivity, and pydefect 0.10.1 for the correction", "known_error": "Twenty donors' levels were 0.15 eV from measured ones on average, but the seven deeper than 0.1 eV were 0.4 off and the worst 1.4; formation energies were 0.5 eV off for Schottky and Frenkel pairs, nearly all in halides, and a like calculation of neutral oxygen vacancies was 0.8 eV off."}, "notes": ["Only the nearest neighbours are listed, so longer bonds may be left out.", "The remaining notes are on the crystal's structure and ground state.", "Without spin–orbit coupling, a narrow gap in r²SCAN+rVV10 of a compound of Sb, Te, Hg or Tl can be too wide as well as too narrow.", "With spin–orbit coupling a gap in r²SCAN+rVV10 is usually too narrow, so it needn't be nearer the real one than the gap without."], "caution": "Some of these results are doubtful; see the notes after them.", "structure": {"cell": {"a": 4.223, "c": 42.779}, "sites": [["Ge", "3a", 0, 0, 0], ["Sb", "3a", 0, 0, 0.2422], ["Sb", "3a", 0, 0, 0.4816], ["Te", "3a", 0, 0, 0.1081], ["Te", "3a", 0, 0, 0.3663], ["Te", "3a", 0, 0, 0.6164], ["Te", "3a", 0, 0, 0.8624]], "relaxed_in": "r²SCAN+rVV10", "starting_structure": "a calculated one from the Materials Project"}, "values": {"host_band_gap_eV": 0.4, "stable_charges": [0, -1], "transition_levels": [{"charges": "0/-1", "above_valence_band_eV": 0.0, "below_conduction_band_eV": 0.4, "kind": "shallow acceptor"}], "formation_energy_with_fermi_level_at_valence_band_top_eV": {"0": -0.12, "-1": -0.12}, "formation_energy_with_fermi_level_in_mid_gap_eV": -0.32, "growth_for_these_energies": {"favours_the_defect": "most", "chemical_potentials_from_elements_at_0_K_eV": {"Sn": -0.49, "Sb": -0.11}, "in_equilibrium_with": ["the phases into which the crystal would decompose, in its place", "elemental Ge", "solid GeSbTe₃ (structure by analogy)", "solid GeSb₆Te₁₀ (structure by analogy)", "solid SnSb₆Te₁₀ (structure by analogy)"]}}, "ground_state": {"method": "r²SCAN+rVV10", "program": "our DFT code", "energy_above_hull_meV_per_atom": 17, "magnetic_order": "none"}, "notes_on_the_results": {"notes": ["Its formation energy is below zero at every Fermi level, so either the crystal takes up this defect in bulk, or a competing phase that would limit it isn't listed.", "Charges from +1 to −1 were calculated, in a supercell of 49 atoms whose images lie 11.2 Å apart. There, at one mean-value k-point, away from Γ, VASP relaxed nine defect structures with PBEsol, and then, with r²SCAN+rVV10, the best at each charge that the defect held. A relaxation stops, often at its first step in the second functional, once it is predicted to gain under 4 meV more in the first or 8 meV in the second, and that gain is counted. One that runs out of steps may have up to 50 meV left. The size correction (after Kumagai and Oba) uses a static permittivity of 23 to 141 by axis, from our DFT code's perturbation theory with r²SCAN. That functional gives this crystal a direct gap of only 0.33 eV, so the permittivity is a rough one, from a coarse k-mesh that avoids the points of high symmetry. Of two sites it is on the one that is lowest at a charge of −1, by 0.01 eV in PBEsol. Its other charges were started only there, and on another site its levels may differ.", "Aligned by the mean electrostatic potential, HSE06's valence-band top lies 0.06 eV below r²SCAN+rVV10's, and its conduction-band bottom 0.08 eV above r²SCAN+rVV10's, whose gap is 0.26 eV with the supercell's settings. Spin–orbit coupling is left out, and may narrow that gap by up to a few tenths of an eV. Unless it is said below, a deep level stays put while those edges move, so its depth changes by that edge's shift.", "The level (0/−1) is shallow: no deeper state of its hole was found by a search that began in PBEsol, and a hydrogen-like model with a calculated band mass of 0.25 free-electron masses binds it by under 0.01 eV.", "At a charge of −1, it has 6 Te at 3.02 to 3.23 Å, where Sb had 6 Te at 2.98 to 3.17 Å.", "These energies put the crystal 17 meV per atom above its competing phases of other formulas, which is within the functional's error, so it is taken as level with them, which narrows the chemical potentials' range or fixes them.", "The remaining notes are on the crystal's structure and ground state.", "The crystal's relaxation moved far from the starting structure.", "Another structure of this formula, one from Alexandria in space group R-3m, lies 9 meV per atom below the crystal."]}, "run_times": {"this_property": ["Our DFT code, r²SCAN single point, 2 runs (7 atoms): 5 s (49 k-points) and 11 s (196 k-points) on 4 vCPUs (AMD EPYC).", "Our DFT code, r²SCAN single point with band energies, 7 runs (7 atoms): from 9 s (100 k-points, bands at 4 k-points) to 18 s (121 k-points, bands at 88 k-points) on 4 vCPUs (AMD EPYC), summing to 84 s.", "Our DFT code, HSE06 single point with band energies, 2 runs (7 atoms, 100 k-points): 30 min (bands at 3 k-points) and 34 min (bands at 5 k-points) on 16 vCPUs (AMD EPYC).", "Our DFT code, r²SCAN DFPT permittivity and Born charges with their ground state (7 atoms, 49 k-points): 7.0 min on 4 vCPUs (AMD EPYC).", "Our DFT code, r²SCAN DFPT Γ-point phonons with their ground state (7 atoms, 49 k-points): 7.3 min on 16 vCPUs (AMD EPYC).", "pydefect, finite-size charge corrections, 8 runs: 2 to 3 s each on 4 vCPUs (AMD EPYC), summing to 19 s.", "Its runs, timed or not, include those on the perfect crystal, and any on an element, but not those behind its hull of competing phases."]}}